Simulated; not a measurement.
{"formula": "SnAs2Te4", "space_group": "R-3m", "property": "lattice thermal conductivity", "of": {"temperature_K": 300}, "method": {"name": "harmonic phonons by finite displacements in r²SCAN+rVV10", "program": "Our DFT code for the forces and phonopy 4.13 for the interpolation, with our own scripts for the force constants and sums", "known_error": "In our tests of r²SCAN, 11 of 136 crystals with a measured structure had an imaginary mode, and in 7 crystals whose lowest mode was at 20i to 73i cm⁻¹, VASP's lay within 9 cm⁻¹ of it."}, "notes": ["The values leave out spin–orbit coupling.", "The remaining notes are on the crystal's structure and ground state.", "The ground state's two gaps alone don't show whether spin–orbit coupling has inverted the bands.", "With spin–orbit coupling a gap in r²SCAN+rVV10 is usually too narrow, unless the bands are inverted, so it needn't be nearer the real one than the gap without."], "caution": "Some of these results are doubtful; see the notes after them.", "structure": {"cell": {"a": 4.167, "c": 40.628}, "sites": [["Sn", "3a", 0, 0, 0], ["As", "6c", 0, 0, 0.4265], ["Te", "6c", 0, 0, 0.1304], ["Te", "6c", 0, 0, 0.2852]], "relaxed_in": "r²SCAN+rVV10", "starting_structure": "a calculated one from the Alexandria database"}, "values": {"conductivity_W_per_m_K": null}, "ground_state": {"method": "r²SCAN+rVV10", "program": "our DFT code", "energy_above_hull_meV_per_atom": 30, "magnetic_order": "none"}, "notes_on_the_results": {"notes": ["No conductivity was calculated, since the Boltzmann equation needs every phonon to be real.", "There are imaginary modes at 2 of the 4 wavevectors that were calculated. The lowest calculated mode is 51i cm⁻¹ at Γ. It has 63% of its kinetic energy on As and 31% on Te, and moves the atoms mostly perpendicular to c. As moves furthest. So the crystal would distort at 0 K, unless zero-point motion prevents it. Heat can make such a structure stable, which harmonic phonons can't show.", "The remaining notes are on the crystal's structure and ground state.", "In r²SCAN+rVV10, a gap as narrow as this crystal's is often half the real one, or less."]}, "run_times": {"this_property": ["Our DFT code, r²SCAN+rVV10 single point (7 atoms, 392 k-points): 16 s on 4 vCPUs (AMD EPYC).", "Our DFT code, r²SCAN+rVV10 single point, 28 runs: from 16 s (7 atoms, 392 k-points) to 51 s (14 atoms, 196 k-points) on 16 vCPUs, summing to 15 min.", "Our DFT code, r²SCAN DFPT permittivity and Born charges with their ground state (7 atoms, 196 k-points, 1,323-point k-mesh for the density and further k-points of its own for the field's response): 6.8 min on 16 vCPUs (AMD EPYC).", "phonopy, phonon spectrum and thermal properties from given force constants (7 atoms): 2 s on 4 vCPUs (AMD EPYC).", "phonopy, phonon density of states from given force constants (7 atoms): 2 s on 4 vCPUs (AMD EPYC).", "Together these used 5.8 vCPU-hours."]}}